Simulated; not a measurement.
{"formula": "Zr6CoNi", "space_group": "Amm2", "property": "plasma frequency and Fermi velocity", "method": {"name": "r²SCAN", "program": "The DFT code and BoltzTraP2 26.3.1", "known_error": "In our tests on 28 metals, its plasma frequencies missed the measured ones by 13% in the median and were mostly too high, most of all in the magnets Fe and FeSn, at 1.7 and 2.6 times the measured."}, "notes": ["BoltzTraP2 interpolated the bands from 1572 irreducible k-points. The sums over the Fermi surface are at 300 K, without spin–orbit coupling. The plasma frequency is Drude's, unscreened. All electrons are taken to have one mean free path λ, which isn't calculated. Correlations that make electrons heavier are left out.", "The remaining notes are on the crystal's structure and ground state.", "r²SCAN puts the magnetic metals Cr, Fe and Co too low in energy beside many of their compounds, so one that has been made can seem unstable, most of all where that element is among its competing phases."], "values": {"plasma_frequency_eV": 2.43, "rms_fermi_velocity_1e5_m_per_s": 2.21, "resistivity_times_mean_free_path_1e-16_ohm_m2": 19.8, "lowest_plasma_frequency_eV": 1.83, "highest_plasma_frequency_eV": 2.98, "resistivity_times_mean_free_path_along_best_axis_1e-16_ohm_m2": 14.6, "resistivity_times_mean_free_path_along_worst_axis_1e-16_ohm_m2": 30.6}, "structure": {"cell": {"a": 9.123, "b": 3.227, "c": 10.765}, "sites": [["Zr", "2a", 0, 0, 0], ["Zr", "2b", 0.5, 0, 0.1657], ["Zr", "4c", 0.1939, 0, 0.7207], ["Zr", "4c", 0.3024, 0, 0.4531], ["Co", "2a", 0, 0, 0.3097], ["Ni", "2b", 0.5, 0, 0.8618]], "relaxed_in": "r²SCAN", "starting_structure": "a calculated one from the Open Quantum Materials Database"}, "ground_state": {"method": "r²SCAN", "program": "dft", "energy_above_hull_meV_per_atom": 14, "magnetic_order": "none"}, "notes_on_the_results": {"notes": ["The plasma frequency is 2.98 eV along b, 2.34 along c and 1.83 along a, with a root mean square of 2.43. On their own k-mesh, these sums have 0.92 states per eV and atom at the Fermi level.", "The resistivity times λ is 14.6 × 10⁻¹⁶ Ω m² along b, 20.0 along c and 30.6 along a, with a harmonic mean of 19.8."]}, "run_times": {"this_property": ["r²SCAN single point with band energies (8 atoms, 288 k-points, bands at 96 k-points): 41 s on 4 vCPUs (AMD EPYC).", "r²SCAN single point with band energies, 7 runs (8 atoms, 288 k-points): from 19 s (bands at 238 k-points) to 32 s (bands at 786 k-points) on 16 vCPUs (AMD EPYC), summing to 3.0 min.", "BoltzTraP2, band interpolation and Boltzmann transport, 4 runs (8 atoms, 10 bands): from 4 s (96 irreducible k-points) to 22 s (1,572 irreducible k-points) on 4 vCPUs (AMD EPYC), summing to 38 s.", "Together these used 54 vCPU-minutes."]}}